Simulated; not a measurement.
{"formula": "Li3SrCrN3", "space_group": "R-3", "property": "magnetic ground state among collinear orders", "method": {"name": "r²SCAN", "program": "dft", "known_error": "On insulators without a U in our tests, it told rightly whether a magnet has a net moment or is an antiferromagnet in 124 of 135, missed measured ordered moments by 0.4 μB on average, and gave an order to 9 of 22 that really have none. Its competing phases and elements may have used any of our builds. Put on one zero, their energies agreed within 0.13 meV per atom in nine of ten, but about one magnetic run in fifty ended in another state."}, "notes": ["The moments are spins alone, and a site's is that within a sphere whose radius is about 0.4 of its atom's shortest bond.", "r²SCAN puts the magnetic metals Cr, Fe and Co too low in energy beside many of their compounds, so this crystal's energy above the hull may be too high."], "caution": "Some of these results are doubtful; see the notes after them.", "structure": {"cell": {"a": 5.805, "c": 18.98}, "sites": [["Li", "18f", 0.0245, 0.3912, 0.3692], ["Sr", "6c", 0, 0, 0.1626], ["Cr", "6c", 0, 0, 0.4362], ["N", "18f", 0.005, 0.2935, 0.5906]], "relaxed_in": "r²SCAN", "starting_structure": "a calculated one from the Open Quantum Materials Database"}, "values": {"magnetic_order": "antiferromagnetic", "kind_of_order_is_decided_in_this_method": true, "net_moment_μB_per_formula_unit": 0.0, "site_moments_μB": {"Cr": [0.55, -0.55], "N": [0.03, -0.03]}, "list_of_orders": [{"order": "the ground state's order (spins opposed in none of the Cr–Cr pairs at 2.42 Å and 1/3 at 5.15 Å)", "energy_meV_per_magnetic_atom": -1.6}, {"order": "spins opposed in none of the Cr–Cr pairs at 2.42 Å and 2/3 at 5.15 Å", "energy_meV_per_magnetic_atom": -1.5}, {"order": "parallel spins", "energy_meV_per_magnetic_atom": 0}, {"order": "spins opposed in none of the Cr–Cr pairs at 2.42 Å and all at 5.15 Å", "energy_meV_per_magnetic_atom": 0.6}, {"order": "spins opposed in all of the Cr–Cr pairs at 2.42 Å and 1/3 at 5.15 Å", "energy_meV_per_magnetic_atom": 133}]}, "ground_state": {"method": "r²SCAN", "program": "dft", "energy_above_hull_meV_per_atom": 12}, "notes_on_the_results": {"notes": ["By their coarse meshes of k-points, the list's energies can be several meV off.", "Spins are parallel out to 2.42 Å, and opposed in 1/3 of the Cr–Cr pairs at 5.15 Å and in 2/3 at 5.81 Å.", "This is the lowest state found from 15 collinear starts. The list's distances and energies, per Cr, are from rougher runs with fewer k-points, on the structure relaxed from parallel spins. With the full k-points, and relaxed only where that promised a gain, this state lies 1.6 meV per Cr below parallel spins. Relaxing this order promised next to no gain, so its structure is the one to which the parallel start relaxed. The list leaves out further states, from +70 up. In the list, the state at +133 is a metal.", "Without a U, the gap in r²SCAN of a compound with moments on an open d shell can be several times too narrow."]}}